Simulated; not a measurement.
{"formula": "RbNpNbO6", "space_group": "Imma", "property": "relaxed structure and formation energy", "method": {"name": "r²SCAN+U (U = 1 eV on Np)", "program": "dft", "known_error": "On 18 oxides and halides of Np and Pu in our tests, each left out of the fit of its elements' energies, it missed measured formation enthalpies by 0.04 eV per atom on average, but, partly against estimated enthalpies, it put some halides 0.05 to 0.27 too low."}, "notes": ["A learned potential took the relaxation's first steps, and DFT finished it. No distortion of lower symmetry was looked for, except any that an order of spins or orbitals brings, so the crystal may be unstable against one.", "The values with spin–orbit coupling rest on a further run, with no atom moved and the spins started along c. All the others leave it out.", "The hull is built from a list of measured and predicted phases of these elements, in the same method. Most of those were relaxed by a learned potential and then loosely by DFT, which in a few left the potential's cell as it was.", "The energies of the metals with a U, and of O₂, F₂ and Cl₂, each have a shift that is fitted to measured formation enthalpies.", "A label such as O1 counts that element's sites, in the structure's order.", "The formation energy is relative to bcc Rb, Np's fitted energy, bcc Nb and O₂'s fitted energy.", "Our list of phases has no other structure of this formula, so none was compared.", "The moments on neptunium are the spins alone, without the orbital moment, which opposes the spin and is usually as large or larger. The real moments on neptunium, and their order, may be quite different, or they may vanish.", "Neptunium has no stable isotope, so this crystal is radioactive.", "Its gap is called direct or indirect in the zone of the magnetic cell, which is twice as large as the crystal's primitive cell and folds its bands.", "The formation energy isn't corrected for spin–orbit coupling.", "In our tests on NpO₂ and PuO₂, the gap in r²SCAN+U was 0.9 to 1.4 eV too narrow (against the measured gaps in McCleskey et al., J. Appl. Phys. 113, 013515, 2013).", "With spin–orbit coupling a gap in r²SCAN+U is usually too narrow, so it needn't be nearer the real one than the gap without.", "r²SCAN+U can choose the wrong magnetic order, or give one to a crystal that really has none."], "caution": "Some of these results are doubtful; see the notes after them.", "values": {"formation_energy_eV_per_atom": -2.845, "energy_above_hull_meV_per_atom": 34, "band_gap_eV": 2.25, "gap_is_direct": true, "least_direct_gap_eV": 2.25, "density_g_per_cm3": 5.53, "volume_Å3_per_atom": 17.07, "magnetic_order": "antiferromagnetic", "kind_of_order_is_decided_in_this_method": true, "net_moment_μB_per_formula_unit": 0.0, "band_gap_with_spin_orbit_eV": 1.96, "dimensions_of_bonding": 3, "is_polar": false, "nearest_neighbours_Å": {"Nb–O": 1.95, "Np–O": 2.04, "Rb–O": 3.23}, "neighbours": {"Rb": "12 O at 3.23 to 3.73 Å [6 more O at 3.99 to 4.02 Å]", "Np": "6 O (4 at 2.04 and 2 at 2.10 Å) [NpO₆ octahedron]", "Nb": "6 O (2 at 1.95 and 4 at 1.99 Å) [NbO₆ octahedron]", "O1": "2 Nb at 1.95 Å (144° apart) and 1 Rb at 3.23 Å", "O2": "2 Np at 2.10 Å (135° apart) and 3 Rb (1 at 3.36 and 2 at 3.73 Å)", "O3": "1 Nb at 1.99 Å, 1 Np at 2.04 Å and 2 Rb at 3.34 and 3.66 Å"}, "shortest_distances_of_other_pairs_Å": {"Nb–Nb": 3.71, "Np–Nb": 3.78, "Np–Np": 3.88}, "lowest_mixture_of_other_formulas": [{"formula": "Rb2Np2O7", "space_group": "Imma", "share_of_atoms": 0.489, "formation_energy_eV_per_atom": -2.801, "structure_is_by_analogy": true}, {"formula": "RbNb5O13", "space_group": "Pbcm", "share_of_atoms": 0.422, "formation_energy_eV_per_atom": -2.976, "structure_is_by_analogy": true}, {"formula": "NpO3", "space_group": "I4/mcm", "share_of_atoms": 0.089, "formation_energy_eV_per_atom": -2.846, "structure_is_by_analogy": true}], "energy_above_that_mixture_meV_per_atom": 34}, "structure": {"cell": {"a": 7.414, "b": 7.767, "c": 10.669}, "sites": [["Rb", "4e", 0, 0.25, 0.6095], ["Np", "4a", 0, 0, 0], ["Nb", "4c", 0.25, 0.25, 0.25], ["O", "4e", 0, 0.25, 0.3065], ["O", "4e", 0, 0.25, 0.9248], ["O", "16j", 0.1958, 0.0663, 0.1249]], "relaxed_in": "r²SCAN+U (U = 1 eV on Np)", "before_relaxation": {"source": "a calculated one from the Alexandria database", "space_group": "Imma", "cell": {"a": 7.517, "b": 7.833, "c": 10.813}, "sites": [["Rb", "4e", 0, 0.25, 0.6181], ["Np", "4a", 0, 0, 0], ["Nb", "4c", 0.25, 0.25, 0.25], ["O", "4e", 0, 0.25, 0.308], ["O", "4e", 0, 0.25, 0.9268], ["O", "16j", 0.1931, 0.0648, 0.1255]]}}, "notes_on_the_results": {"notes": ["Through its 6 O, Np shares corners with 2 Np (Np–O–Np 135°) and 4 Nb. Through its 6 O, Nb shares corners with 4 Np and 2 Nb (Nb–O–Nb 144°). That count leaves out Rb.", "Occupations of the f shells' natural orbitals, out of 1 for each spin, with U = 1 eV on Np: Np, majority 1.00, 0.38, 0.36, 0.32, 0.14 × 2, 0.13 and minority 0.28, 0.27, 0.22, 0.14, 0.13, 0.12, 0.00. These 5f orbitals are found without spin–orbit coupling, which would mix them, so the real states are combinations of them.", "The electrons with a U may settle in several states, and this is the lowest that a search found in this cell.", "Its band edges weren't searched for again with spin–orbit coupling, so its gap with that may be too wide."]}, "run_times": {"relaxation_and_ground_state": ["The learned potential PET-OMat, first guess at the structure, which DFT may not use (18 atoms): 10 s on 4 vCPUs (Intel Xeon).", "r²SCAN+U single point, 10 runs: from 16 s (18 atoms, 3×3×3 k-mesh, light settings) to 57 s (18 atoms, 4×4×4 k-mesh, spin-polarised, light settings) on 4 vCPUs (Intel Xeon), summing to 5.5 min.", "r²SCAN+U single point, 10 runs (spin-polarised): from 19 s (36 atoms, 24 k-points, light settings) to 56 s (36 atoms, 64 k-points) on 16 vCPUs (Intel Xeon), summing to 5.6 min.", "r²SCAN+U search for the lowest filling of the orbitals, 2 runs (spin-polarised, light settings): 40 s (36 atoms, 4 k-points) and 2.4 min (18 atoms, 2×2×2 k-mesh) on 4 vCPUs (Intel Xeon).", "r²SCAN+U relaxation (18 atoms, 3×3×3 k-mesh, spin-polarised, 7 steps): 46 s on 16 vCPUs (Intel Xeon).", "r²SCAN+U single point with band energies, 3 runs (36 atoms, spin-polarised): from 34 s (18 k-points, bands at 11 k-points) to 95 s (64 k-points, bands at 42 k-points) on 16 vCPUs (Intel Xeon), summing to 3.6 min.", "r²SCAN+U+SOC single point with band energies (36 atoms, 18 k-points, bands at 11 k-points): 7.8 min on 16 vCPUs (Intel Xeon).", "Together these used 5.3 vCPU-hours."]}}